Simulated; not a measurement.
{"material": "amorphous SiO₂/largely crystalline HfO₂ with an oxide layer of 50% Dy and 50% Mg", "family": "dipole layers between amorphous silica and largely crystalline hafnia", "design": {"dopant": "Mg", "codopant": "Dy", "share": 50}, "added_cations_1e14_per_cm2": {"Dy": 3.63, "Mg": 3.63}, "method": "Learned potentials made this structure. NEP89 quenched the two films, and PET-MAD relaxed them, and then, with every mass set to 25 u, melted the middle of the stack at 5000 K, held it at 3200 K for 4.5 ps, cooled it to 1400 K in 9 ps and then to 100 K, and relaxed it. r²SCAN in our DFT code at 500 eV (PAW, Γ point, dipole correction) then relaxed it for up to 12 steps, towards 0.12 eV/Å. Atoms tagged 0 stayed where the potentials put them, and those tagged 2 moved as one body. The undoped stacks' and crystalline oxides' values were calculated beforehand in our DFT code, with the same PAW files. A threshold shift is the vacuum step of a blank, which is the same stack with a layer of HfO₂, less this stack's. The learned potential is poor for open 4f shells, so it melted Y in place of Dy, and only the DFT relaxation tells the two apart. There Dy is trivalent, with its 4f electrons held in the core, so their levels are left out of the gap.", "check_against_measurements": "This method missed its check: for six elements, differences between mean shifts were 0.32 V off, where 0.25 was allowed and predicting no change gives 0.44. That supports a large change's direction, and not its size. The other quantities are unchecked. Measured with Dy alone, in other stacks: about −0.25 V from a 1 nm cap, of which an unknown share reached the interface (Van Elshocht et al., Journal of Vacuum Science and Technology B 27, 209, 2009).", "limits": "There is no silicon channel, gate metal or fixed charge, and the layer was put at the interface by hand. The potentials have no explicit long-range electrostatics. PET-MAD's energies favour large dipoles more than r²SCAN's do, so it probably exaggerates differences between layers. The slab's free faces can set its gap. The melt's height is fixed by an assumed volume for each oxide, which the added thickness mostly repeats.", "note": "This is one small glass. Its step scatters from glass to glass by 0.6 to 1.2 V, depending on the layer, so only the mean of many is a prediction. A state's shares are as our DFT code divides it among the atoms, and another division would give other shares.", "caution": "Some of these results are doubtful; see the notes after them.", "zero_of_the_shifts": "The blank only adds HfO₂ to HfO₂, which should shift nothing, yet its vacuum step lies 0.26 ± 0.05 V from that of the stack with no layer, for an unknown cause. So the zero of these shifts is unsure by about that much, and those from the blank were mostly more negative than the measured ones.", "threshold_shift_of_all_cells_V": {"mean": -0.388, "standard_error": 0.078, "cells": 128, "mean_from_the_stack_with_no_layer": -0.124}, "r2SCAN": {"vacuum_step_hafnia_less_silica_eV": -0.693, "slab_gap_eV": 4.369, "highest_filled_state_shares": {"Si": 0.01, "O": 0.94, "Hf": 0.01, "Mg": 0.01, "Dy": 0.02}, "lowest_empty_state_shares": {"Si": 0.0, "O": 0.39, "Hf": 0.61, "Mg": 0.0, "Dy": 0.0}, "threshold_shift_V": -1.091, "largest_force_left_eV_per_angstrom": 0.116, "dopants": {"Dy": {"effective_coordination_number": 4.89, "oxygen_bond_angstrom": 2.217, "share_of_its_oxygens_on_Si": 0.38, "share_of_its_oxygens_on_Hf": 0.62}, "Mg": {"effective_coordination_number": 5.06, "oxygen_bond_angstrom": 2.069, "share_of_its_oxygens_on_Si": 0.26, "share_of_its_oxygens_on_Hf": 0.74}}, "Si_O_Si_bridges": 43, "oxygens_on_one_Si": 9, "O_O_bonds": 0}, "structure_from_the_learned_potentials": {"cell_angstrom": [10.5, 10.5, 29.0], "elements": "Si Si Si O O Si O Si O O O O O Si O Si O Si O O O Si O O Si O O O O O Si Si Si O Si Si O Si O O O O Si O Si O O O O O Si Si O O O Si Si O O O Si O O Si O O O O O O O O O O Hf O Hf Hf Hf O O Hf O O O O O O Hf Hf O Hf Hf O O Hf Hf O O Hf Hf Hf O O O Hf O Hf O Hf Hf O O O O O Hf O O Hf O O O O O O O O O O Hf O O O O O Hf O O Hf O O O Hf Mg Mg O O O Dy Dy O O Dy Mg O Dy O O Mg O O", "tags": "011111111000010101011101111100100011001111100111110000000001000010010111211122221121122112212122121221212111221211121122111121211211222121222221111111111111111111", "positions_angstrom": [[6.223, 4.49, 6.713], [6.05, 4.254, 9.801], [8.404, 2.618, 10.712], [3.64, 3.357, 12.985], [9.695, 6.137, 12.818], [1.752, 5.92, 10.408], [1.06, 4.96, 9.363], [8.254, 3.785, 15.441], [7.199, 3.045, 14.403], [4.187, 0.811, 6.062], [7.568, 8.087, 6.164], [6.368, 3.982, 8.24], [7.666, 4.291, 5.965], [5.28, 7.066, 12.702], [9.73, 7.758, 7.645], [5.603, 0.325, 11.789], [4.166, 2.169, 8.256], [7.802, 1.796, 13.48], [9.373, 4.705, 7.899], [8.719, 2.239, 12.229], [4.554, 9.983, 12.656], [3.191, 9.108, 12.784], [4.89, 8.663, 6.517], [2.302, 9.481, 14.04], [9.575, 7.415, 11.837], [6.681, 5.695, 9.998], [8.408, 7.392, 10.69], [6.812, 10.138, 10.914], [3.679, 10.112, 8.356], [10.27, 10.38, 7.372], [7.444, 0.092, 9.484], [9.988, 9.17, 8.386], [6.169, 7.696, 6.973], [6.127, 0.39, 8.538], [6.856, 7.265, 10.11], [3.957, 4.454, 11.901], [9.416, 6.224, 5.615], [9.2, 7.764, 6.11], [9.639, 3.538, 10.253], [2.493, 5.198, 11.598], [3.731, 7.586, 12.928], [0.613, 7.182, 10.916], [1.722, 8.361, 10.231], [8.571, 9.499, 9.063], [10.389, 3.931, 8.912], [5.822, 7.713, 11.281], [8.366, 1.407, 9.652], [6.931, 3.248, 10.701], [2.648, 7.115, 9.73], [9.735, 8.792, 12.59], [9.216, 4.729, 6.269], [3.746, 9.859, 6.736], [6.428, 7.874, 8.596], [5.076, 3.48, 6.107], [2.205, 9.547, 6.195], [0.645, 10.102, 6.039], [0.906, 2.618, 6.37], [0.977, 9.071, 9.006], [0.717, 1.18, 5.567], [4.538, 4.118, 10.384], [3.995, 2.358, 6.636], [5.842, 6.102, 6.674], [2.51, 2.918, 6.244], [4.596, 0.791, 9.018], [4.643, 0.998, 10.62], [0.59, 2.769, 7.99], [10.373, 3.712, 5.693], [2.35, 9.278, 11.359], [10.183, 8.895, 5.344], [6.204, 7.413, 13.948], [6.425, 1.151, 12.913], [5.068, 5.474, 12.512], [9.708, 4.624, 21.834], [9.078, 7.481, 15.346], [9.804, 7.04, 19.456], [4.465, 8.666, 16.535], [0.959, 0.489, 22.127], [6.208, 8.398, 23.224], [2.704, 3.151, 23.226], [6.208, 9.871, 21.834], [4.419, 3.247, 19.742], [9.622, 2.151, 19.605], [6.208, 1.899, 21.641], [1.533, 2.222, 15.397], [0.894, 8.482, 19.834], [4.456, 1.854, 23.599], [0.958, 1.859, 23.599], [4.537, 0.717, 19.924], [6.195, 2.216, 19.489], [9.708, 3.153, 23.226], [2.709, 9.874, 21.84], [2.537, 7.402, 19.549], [6.205, 3.15, 23.226], [1.025, 5.95, 20.029], [0.958, 7.107, 23.6], [9.711, 8.402, 23.228], [4.647, 9.913, 18.228], [2.708, 1.902, 21.64], [9.405, 8.766, 18.385], [4.458, 0.487, 22.126], [4.456, 5.736, 22.119], [8.002, 10.195, 17.961], [6.211, 7.148, 21.637], [4.446, 5.942, 19.949], [7.954, 1.855, 23.597], [0.762, 9.893, 18.295], [6.004, 3.513, 17.78], [2.691, 2.1, 19.38], [7.959, 7.104, 23.593], [0.957, 5.741, 22.123], [6.067, 7.228, 19.562], [0.954, 4.301, 23.652], [0.839, 3.141, 19.399], [8.003, 3.327, 19.504], [2.781, 0.494, 17.979], [4.456, 4.296, 23.647], [10.054, 5.924, 14.766], [2.814, 3.498, 17.8], [9.714, 1.904, 21.642], [2.709, 8.4, 23.226], [7.748, 9.573, 16.127], [4.363, 1.84, 15.643], [1.44, 6.324, 15.248], [7.912, 0.736, 19.953], [7.956, 4.297, 23.648], [7.926, 6.343, 19.96], [9.71, 9.874, 21.839], [4.277, 8.478, 19.559], [9.814, 5.617, 18.049], [6.207, 4.621, 21.834], [2.997, 7.126, 16.266], [0.982, 0.682, 19.951], [4.459, 7.102, 23.592], [2.707, 7.151, 21.639], [9.718, 7.153, 21.64], [6.157, 6.166, 17.895], [7.957, 5.736, 22.121], [2.688, 6.08, 18.007], [2.705, 4.624, 21.837], [7.958, 0.486, 22.126], [4.46, 9.544, 23.651], [7.956, 9.546, 23.652], [0.96, 9.55, 23.656], [4.426, 4.722, 18.182], [1.136, 4.762, 18.385], [6.156, 2.168, 16.307], [9.769, 3.906, 14.867], [0.508, 10.248, 16.203], [8.822, 1.01, 14.443], [2.64, 0.436, 15.646], [3.2, 3.547, 15.109], [9.717, 0.939, 17.978], [8.328, 2.76, 16.674], [6.861, 7.438, 15.948], [10.166, 1.812, 15.889], [2.094, 8.43, 17.636], [9.603, 9.462, 14.698], [4.143, 5.461, 16.089], [7.838, 5.272, 15.874], [7.845, 4.746, 18.024], [6.181, 0.861, 17.846], [6.556, 8.89, 18.57]]}, "structure_after_r2SCAN": {"cell_angstrom": [10.5, 10.5, 29.0], "elements": "Si Si Si O O Si O Si O O O O O Si O Si O Si O O O Si O O Si O O O O O Si Si Si O Si Si O Si O O O O Si O Si O O O O O Si Si O O O Si Si O O O Si O O Si O O O O O O O O O O Hf O Hf Hf Hf O O Hf O O O O O O Hf Hf O Hf Hf O O Hf Hf O O Hf Hf Hf O O O Hf O Hf O Hf Hf O O O O O Hf O O Hf O O O O O O O O O O Hf O O O O O Hf O O Hf O O O Hf Mg Mg O O O Dy Dy O O Dy Mg O Dy O O Mg O O", "tags": "011111111000010101011101111100100011001111100111110000000001000010010111211122221121122112212122121221212111221211121122111121211211222121222221111111111111111111", "positions_angstrom": [[6.223, 4.49, 6.713], [6.017, 4.261, 9.773], [8.334, 2.65, 10.708], [3.566, 3.229, 12.75], [9.55, 6.223, 12.829], [1.728, 5.92, 10.398], [1.067, 4.942, 9.353], [8.123, 3.855, 15.424], [7.013, 3.013, 14.502], [4.187, 0.811, 6.062], [7.568, 8.087, 6.164], [6.368, 3.982, 8.24], [7.666, 4.291, 5.965], [5.286, 6.931, 12.538], [9.73, 7.758, 7.645], [5.529, 0.288, 11.789], [4.166, 2.169, 8.256], [7.654, 1.873, 13.468], [9.373, 4.705, 7.899], [8.579, 2.392, 12.262], [4.498, 9.907, 12.661], [3.206, 8.927, 12.767], [4.89, 8.663, 6.517], [2.39, 9.069, 14.132], [9.521, 7.439, 11.799], [6.762, 5.643, 9.99], [8.378, 7.414, 10.637], [6.756, 10.106, 10.932], [3.679, 10.112, 8.356], [10.27, 10.38, 7.372], [7.427, 0.069, 9.514], [9.988, 9.17, 8.386], [6.169, 7.696, 6.973], [6.127, 0.39, 8.538], [6.855, 7.223, 10.059], [3.916, 4.394, 11.768], [9.416, 6.224, 5.615], [9.2, 7.764, 6.11], [9.579, 3.551, 10.227], [2.473, 5.21, 11.586], [3.736, 7.411, 12.792], [0.575, 7.153, 10.892], [1.682, 8.345, 10.243], [8.571, 9.499, 9.063], [10.389, 3.931, 8.912], [5.713, 7.639, 11.123], [8.356, 1.37, 9.738], [6.822, 3.188, 10.656], [2.621, 7.119, 9.725], [9.738, 8.882, 12.399], [9.216, 4.729, 6.269], [3.746, 9.859, 6.736], [6.428, 7.874, 8.596], [5.076, 3.48, 6.107], [2.205, 9.547, 6.195], [0.645, 10.102, 6.039], [0.906, 2.618, 6.37], [0.977, 9.071, 9.006], [0.717, 1.18, 5.567], [4.465, 4.177, 10.224], [3.995, 2.358, 6.636], [5.842, 6.102, 6.674], [2.51, 2.918, 6.244], [4.596, 0.791, 9.018], [4.583, 0.961, 10.621], [0.59, 2.769, 7.99], [10.373, 3.712, 5.693], [2.295, 9.227, 11.413], [10.183, 8.895, 5.344], [6.256, 7.376, 13.691], [6.309, 1.172, 12.896], [5.094, 5.334, 12.398], [9.456, 4.698, 21.376], [8.845, 7.616, 15.237], [9.599, 7.125, 18.991], [4.46, 8.68, 16.17], [0.707, 0.563, 21.669], [5.956, 8.471, 22.766], [2.452, 3.225, 22.768], [5.956, 9.945, 21.377], [4.135, 3.347, 19.276], [9.286, 2.312, 19.108], [5.956, 1.973, 21.184], [1.263, 2.241, 14.971], [0.671, 8.527, 19.374], [4.204, 1.928, 23.141], [0.706, 1.933, 23.141], [4.29, 0.802, 19.496], [5.898, 2.298, 19.067], [9.456, 3.227, 22.769], [2.457, 9.948, 21.383], [2.348, 7.468, 19.11], [5.953, 3.224, 22.768], [0.793, 6.013, 19.566], [0.706, 7.181, 23.142], [9.459, 8.476, 22.77], [4.372, 9.951, 17.824], [2.456, 1.975, 21.183], [9.163, 8.85, 17.986], [4.206, 0.561, 21.668], [4.204, 5.81, 21.662], [7.748, 10.278, 17.588], [5.959, 7.222, 21.179], [4.182, 6.023, 19.512], [7.702, 1.928, 23.14], [0.55, 9.969, 17.92], [5.772, 3.586, 17.345], [2.409, 2.211, 18.937], [7.707, 7.178, 23.135], [0.705, 5.815, 21.666], [5.81, 7.313, 19.154], [0.702, 4.375, 23.195], [0.547, 3.234, 18.897], [7.655, 3.468, 19.273], [2.564, 0.66, 17.544], [4.204, 4.37, 23.19], [9.788, 5.994, 14.83], [2.545, 3.626, 17.314], [9.462, 1.978, 21.185], [2.457, 8.474, 22.768], [7.456, 9.704, 15.756], [3.994, 1.964, 15.264], [1.217, 6.323, 15.038], [7.655, 0.849, 19.488], [7.704, 4.371, 23.191], [7.711, 6.38, 19.449], [9.458, 9.948, 21.382], [4.077, 8.564, 19.214], [9.708, 5.826, 17.45], [5.955, 4.695, 21.376], [2.832, 7.296, 15.784], [0.78, 0.774, 19.512], [4.207, 7.176, 23.135], [2.455, 7.225, 21.182], [9.467, 7.227, 21.182], [5.871, 6.231, 17.515], [7.705, 5.81, 21.664], [2.493, 6.218, 17.554], [2.453, 4.698, 21.38], [7.706, 0.56, 21.668], [4.208, 9.618, 23.193], [7.704, 9.62, 23.194], [0.708, 9.624, 23.198], [4.185, 4.837, 17.722], [0.942, 4.872, 17.89], [5.715, 2.227, 15.917], [9.542, 3.952, 14.664], [0.339, 10.262, 15.847], [8.688, 1.103, 14.399], [2.409, 0.507, 15.292], [2.829, 3.673, 14.778], [9.505, 0.952, 17.584], [8.446, 3.049, 16.778], [6.617, 7.582, 15.742], [10.011, 1.887, 15.7], [2.099, 8.651, 17.273], [9.349, 9.515, 14.466], [3.928, 5.591, 15.646], [7.65, 5.358, 15.696], [7.574, 4.891, 17.798], [5.895, 0.924, 17.419], [6.342, 8.952, 18.185]]}, "notes_on_the_results": {"known_limit": "Where our DFT code holds a lanthanide's 4f shell in the core, it uses pslibrary's PAW files with an added f projector. That projector was set by agreement with VASP, so a repeat in VASP isn't wholly independent. "}, "run_times": ["melt and quench of 2 cells with the learned potential PET-MAD, 64 runs (162 atoms): 2,444 to 7,464 s each on 4 vCPUs (AMD EPYC, Intel Xeon).", "r²SCAN relaxation in our DFT code, 128 runs (162 atoms): 111 to 1,557 s each on 16 vCPUs (AMD EPYC, Intel Xeon).", "HSE06 single point in our DFT code, 4 runs (162 atoms): 434 to 1,188 s each on 16 vCPUs (AMD EPYC, Intel Xeon)."]}